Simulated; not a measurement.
{"formula": "Mg2V4O9", "space_group": "C2/c", "property": "orbital make-up of the electronic states", "method": {"name": "r²SCAN+U (U = 1 eV on V), with Löwdin's projections of the states", "program": "our DFT code", "known_error": "In our tests on eleven compounds of Cr to Ni, VASP's U, which acts on other orbitals than our DFT code's, gave the d states 1 to 9 points more of the valence edge, in one made the lowest empty state another band's, and moved the d states' centre up by up to 0.4 eV and the anion's p down by up to 0.6 in the five where those were compared, while another choice of orbitals often changes a share by 10 to 60% of itself."}, "notes": ["Our DFT code projects the states on free atoms' orbitals, made orthogonal by Löwdin's method, and our own script averages over energy, so counts and shares are approximate.", "A shell's centre is the mean energy of the middle 80% of its filled states, over all its element's atoms, and its marks are the means around their 10% and 90% points. Its count includes its share of the bonds, so a formally empty shell has one too.", "What a shell has below the lowest energy that is counted, as in the 2s bands of N, O and F, is left out, so its count can be short.", "Energies are from the Fermi level, and states are counted down to −12 eV. A shell may have gaps between its marks, so its centre is a mean and needn't be a level. Weight in a distant band can pull a mark far out, and the centre too.", "The U lowers the filled states of the shell that it acts on and raises the empty ones, so these figures depend on its size.", "Densities of states are of both spins, and are converged to about 5%, except beside narrow peaks and in dips. Those at the Fermi level are averaged over about 0.1 eV, so beside a steep edge they take in its tail.", "The rest of the states lies in shells that aren't named, such as most elements' outer s, or in no orbital, as between the atoms. Most metals' empty p shells aren't projected on, so their neighbours' counts and shares take in part of that weight.", "The remaining notes are on the crystal's structure and ground state.", "r²SCAN+U can choose the wrong magnetic order, or give one to a crystal that really has none."], "caution": "The crystal's structure or ground state is in some doubt; see the notes after the results.", "structure": {"cell": {"a": 8.721, "b": 4.981, "c": 13.719, "beta": 90.66}, "sites": [["Mg", "8f", 0.0012, -0.0075, 0.3526], ["V", "8f", 0.1666, 0.4865, 0.0178], ["V", "8f", 0.1665, 0.5087, 0.8134], ["O", "4e", 0, 0.3135, 0.25], ["O", "8f", 0.0169, 0.3646, 0.9186], ["O", "8f", 0.1609, 0.1694, 0.7504], ["O", "8f", 0.1719, 0.2009, 0.4198], ["O", "8f", 0.1828, 0.1642, 0.0844]], "relaxed_in": "r²SCAN+U (U = 1 eV on V)", "starting_structure": "a calculated one from the Alexandria database"}, "values": {"filled_shells": {"V 3d": {"electrons_per_atom": 3.0, "centre_eV": -3.47, "lower_mark_eV": -6.6, "upper_mark_eV": -0.5}, "O 2p": {"electrons_per_atom": 5.1, "centre_eV": -4.66, "lower_mark_eV": -6.6, "upper_mark_eV": -2.9}}, "states_at_the_fermi_level_per_eV_per_atom": 0.14, "mean_states_per_eV_per_atom_in_ranges_from_the_fermi_level": {"−1.5 to 0 eV": 0.27, "−0.3 to 0 eV": 0.19, "0 to 0.3 eV": 0.21, "0 to 1.5 eV": 0.27}, "shares_at_the_fermi_level_percent": {"V 3d": 75, "O 2p": 22, "the rest": 2}, "states_at_the_fermi_level_per_eV_per_atom_of_its_element": {"V 3d": 0.39, "O 2p": 0.05}}, "ground_state": {"method": "r²SCAN+U", "program": "our DFT code", "energy_above_hull_meV_per_atom": 43, "magnetic_order": "ferromagnetic"}, "notes_on_the_results": {"notes": ["Within 1.5 eV of the Fermi level the density of states, per eV and atom and averaged over about 0.1 eV, is highest (0.51) at −0.75 eV. It stays above half of that from −1.13 to −0.33 eV. Unaveraged, it is under 0.002, as in a gap or a very light band, from about −2.57 to −1.32 eV.", "The remaining notes are on the crystal's structure and ground state.", "The electrons with a U may settle in several states, and this is the lowest that a search found in this cell.", "The crystal comes out as a metal with its U, which suits insulators: a U favours moments, and an order of charges or orbitals that would open a gap can be missed."]}, "run_times": {"this_property": ["Our DFT code, r²SCAN+U single point with density of states (30 atoms, 192 k-points, 1,125-point k-mesh for the density of states, spin-polarised): 2.6 min on 16 vCPUs (AMD EPYC)."]}}